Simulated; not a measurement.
{"formula": "AuNpCl6", "space_group": "P-1", "property": "relaxed structure and formation energy", "method": {"name": "r²SCAN+rVV10", "program": "dft", "known_error": "On compounds of Pa to Cm in our tests, with or without rVV10, it missed over 50 measured formation enthalpies by 0.07 to 0.08 eV per atom and 147 volumes by 2.2% on average."}, "notes": ["A learned potential took the relaxation's first steps, and DFT finished it. No distortion of lower symmetry was looked for, except any that an order of spins or orbitals brings, so the crystal may be unstable against one.", "The values with spin–orbit coupling rest on a further run, with no atom moved and the spins started along c. All the others leave it out. With Pa to Cm we haven't tested the coupling's effect on the formation energy against measurement, and it can differ much between functionals and between programs.", "The hull is built from a list of measured and predicted phases of these elements, in the same method. Most of those were relaxed by a learned potential and then loosely by DFT, which in a few left the potential's cell as it was.", "In our tests the cohesive energies of 22 transition metals missed by 0.4 eV per atom on average, and a compound carries its elements' errors in proportion.", "In our tests the cohesive energies of Th to Cm missed by up to 1 eV per atom.", "A label such as Cl1 counts that element's sites, in the structure's order.", "The formation energy is relative to fcc Au, α-Np and Cl₂ molecules.", "Our list of phases has no other structure of this formula, so none was compared.", "A partly filled 5f shell has several states in r²SCAN, and a calculation can end in one that is up to 0.1 eV per atom above the lowest, with another gap and another ranking of the magnetic orders.", "The moments on neptunium are the spins alone, without the orbital moment, which opposes the spin and is usually as large or larger. The real moments on neptunium, and their order, may be quite different, or they may vanish.", "Neptunium has no stable isotope, so this crystal is radioactive.", "Its gap is called direct or indirect in the zone of the magnetic cell, which is twice as large as the crystal's primitive cell and folds its bands. r²SCAN puts the filled 5f levels of neptunium too high and the empty ones too low, so the real gap may be much wider than r²SCAN's, as it was by 1.5 to 2 eV in our tests of three dioxides.", "With spin–orbit coupling a gap in r²SCAN+rVV10 is usually too narrow, so it needn't be nearer the real one than the gap without.", "r²SCAN+rVV10 can choose the wrong magnetic order, or give one to a crystal that really has none."], "caution": "Some of these results are doubtful; see the notes after them.", "structure": {"cell": {"a": 6.206, "b": 6.454, "c": 8.018, "alpha": 87.76, "beta": 129.12, "gamma": 113.1}, "sites": [["Au", "1a", 0, 0, 0], ["Np", "1e", 0.5, 0.5, 0], ["Cl", "2i", -0.0725, 0.1236, 0.7043], ["Cl", "2i", 0.24, 0.7318, 0.7722], ["Cl", "2i", 0.4286, 0.5828, 0.2562]], "relaxed_in": "r²SCAN+rVV10", "before_relaxation": {"source": "a calculated one from the Alexandria database", "space_group": "P-1", "cell": {"a": 6.745, "b": 7.201, "c": 7.595, "alpha": 95.47, "beta": 115.75, "gamma": 115.17}, "sites": [["Au", "1a", 0, 0, 0], ["Np", "1e", 0.5, 0.5, 0], ["Cl", "2i", 0.0272, 0.143, 0.747], ["Cl", "2i", 0.3269, 0.7029, 0.798], ["Cl", "2i", 0.389, 0.5938, 0.253]]}}, "values": {"formation_energy_eV_per_atom": -1.448, "energy_above_hull_meV_per_atom": 77, "cohesive_energy_eV_per_atom": 3.52, "band_gap_eV": 0.99, "gap_is_direct": false, "least_direct_gap_eV": 1.04, "density_g_per_cm3": 4.9, "volume_Å3_per_atom": 27.4, "magnetic_order": "antiferromagnetic", "kind_of_order_is_decided_in_this_method": true, "net_moment_μB_per_formula_unit": 0.0, "formation_energy_with_spin_orbit_eV_per_atom": -1.45, "band_gap_with_spin_orbit_eV": 0.79, "dimensions_of_bonding": 1, "is_polar": false, "nearest_neighbours_Å": {"Au–Cl": 2.29, "Np–Cl": 2.47}, "neighbours": {"Au": "2 Cl at 2.29 Å (180° apart) [4 more Cl at 3.36 to 3.40 Å]", "Np": "6 Cl (2 at 2.47, 2 at 2.48 and 2 at 2.68 Å) [NpCl₆ octahedron, angles 85 to 95°]", "Cl1": "1 Au at 2.29 Å and 1 Np at 2.68 Å", "Cl2": "1 Np at 2.48 Å", "Cl3": "1 Np at 2.47 Å"}, "shortest_distances_of_other_pairs_Å": {"Au–Np": 3.49}, "lowest_mixture_of_other_formulas": [{"formula": "NpCl4", "space_group": "I4_1/a", "share_of_atoms": 0.625, "formation_energy_eV_per_atom": -2.186, "structure_is_by_analogy": true}, {"formula": "AuCl2", "space_group": "P-1", "share_of_atoms": 0.375, "formation_energy_eV_per_atom": -0.421, "structure_is_from": "the Materials Project"}], "energy_above_that_mixture_meV_per_atom": 77}, "notes_on_the_results": {"notes": ["The crystal's relaxation moved far from the starting structure.", "The strongest bonds, judged by their lengths, form chains, and the shortest contact between those is Cl–Cl at 3.47 Å.", "The NpCl₄ in the mixture lies 5 meV per atom below a measured form, which is in space group I4_1/amd (COD 4031207)."]}, "run_times": {"relaxation_and_ground_state": ["The learned potential PET-OMat, first guess at the structure, which DFT may not use (8 atoms): 7 s on 4 vCPUs (AMD EPYC).", "r²SCAN+rVV10 single point, 2 runs (8 atoms): 51 s (96 k-points, light settings) and 6.7 min (36 k-points, spin-polarised) on 4 vCPUs (Intel Xeon).", "r²SCAN+rVV10 single point, 26 runs (spin-polarised): from 13 s (8 atoms, 96 k-points, light settings) to 3.3 min (8 atoms, 144 k-points, light settings) on 16 vCPUs, summing to 32 min.", "r²SCAN+rVV10 relaxation, 8 runs (spin-polarised): from 77 s (16 atoms, 108 k-points, 2 steps) to 9.3 min (8 atoms, 36 k-points, 23 steps) on 16 vCPUs, summing to 27 min.", "r²SCAN+rVV10 relaxation, 4 runs (16 atoms, spin-polarised): from 3.9 min (108 k-points, 2 steps) to 13 min (48 k-points, 14 steps) on 32 vCPUs, summing to 29 min.", "r²SCAN+rVV10 single point with band energies, 4 runs (16 atoms, spin-polarised): from 2.4 min (108 k-points, bands at 48 k-points) to 9.0 min (108 k-points, bands at 171 k-points) on 16 vCPUs (Intel Xeon), summing to 18 min.", "r²SCAN+rVV10+SOC single point with band energies, 4 runs (16 atoms, 32 k-points): from 6.1 min (bands at 12 k-points) to 53 min (with a search for the band edges over many further k-points) on 16 vCPUs, summing to 1.7 h.", "Together these used 65 vCPU-hours."]}}